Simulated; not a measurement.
{"formula": "Rb3PS4", "space_group": "Pnma", "property": "electronic permittivity and Born charges", "method": {"name": "HSE06 perturbation theory, with the ions held, on the structure from r²SCAN+rVV10", "program": "dft", "known_error": "In our tests of HSE06 on 19 crystals without moments, the electronic permittivity was typically 2% from the measured one, and at worst 35% too low."}, "notes": ["The indices and the reflectance, at normal incidence, hold well below the gap and above the vibrations, and the polarisability is by Clausius and Mossotti's relation. A single permittivity is a mean over directions, and the single index and the reflectance follow from the mean electronic permittivity. The principal indices are listed lowest first, and the birefringence is their spread.", "Tensors have x along a and y in the plane of a and b, and a Born tensor is that of the atom at its site's listed position, with a row for each direction of the field. An element's sites are numbered in the structure's order.", "The structure's stability wasn't tested in HSE06.", "The remaining notes are on the crystal's structure and ground state.", "The gap in r²SCAN+rVV10 is typically 20 to 30% too narrow, by our tests."], "caution": "Some of these results are doubtful; see the notes after them.", "structure": {"cell": {"a": 9.243, "b": 10.911, "c": 9.225}, "sites": [["Rb", "4c", 0.1547, 0.25, 0.0912], ["Rb", "8d", 0.0401, 0.5401, 0.2949], ["P", "4c", 0.223, 0.25, 0.5207], ["S", "4c", 0.0184, 0.25, 0.4318], ["S", "4c", 0.2096, 0.25, 0.7422], ["S", "8d", 0.1709, 0.5948, 0.9551]], "relaxed_in": "r²SCAN+rVV10", "starting_structure": "a measured one from the Crystallography Open Database"}, "values": {"electronic_permittivity": 3.31, "refractive_index": 1.82, "principal_refractive_indices": [1.815, 1.82, 1.822], "birefringence": 0.007, "reflectance_below_the_gap": 0.084, "electronic_polarisability_Å3_per_formula_unit": 24.1, "electronic_permittivity_tensor": [[3.31, 0, 0], [0, 3.32, 0], [0, 0, 3.29]], "born_charges_e": [{"site": "Rb1", "mean": 1.35, "tensor": [[1.45, 0, 0.01], [0, 1.11, 0], [-0.05, 0, 1.5]]}, {"site": "Rb2", "mean": 1.18, "tensor": [[1.14, -0.14, -0.03], [-0.02, 1.29, -0.03], [-0.09, -0.07, 1.1]]}, {"site": "P", "mean": 2.54, "tensor": [[2.44, 0, 0], [0, 2.66, 0], [-0.05, 0, 2.52]]}, {"site": "S1", "mean": -1.59, "tensor": [[-2.24, 0, -0.46], [0, -1.2, 0], [-0.38, 0, -1.32]]}, {"site": "S2", "mean": -1.54, "tensor": [[-1.06, 0, 0.05], [0, -1.13, 0], [0.06, 0, -2.44]]}, {"site": "S3", "mean": -1.56, "tensor": [[-1.44, -0.46, -0.23], [-0.53, -2.01, -0.35], [-0.21, -0.33, -1.23]]}]}, "ground_state": {"method": "r²SCAN+rVV10", "program": "dft", "energy_above_hull_meV_per_atom": 0, "magnetic_order": "none"}, "notes_on_the_results": {"notes": ["Those differ slightly, which adds to the error of any difference between the runs, and can by itself fail a check.", "The field's k-mesh was a little too coarse. So HSE06's response is corrected by two thirds of the change that r²SCAN shows from that mesh to a converged one, since HSE06's electronic permittivity changed by about that share in our tests. Uncorrected, the mean electronic permittivity is 3.26.", "The remaining notes are on the crystal's structure and ground state.", "Learned potentials relaxed some other structures of this formula and put them higher, and DFT didn't calculate them, so one may still be lower."]}, "run_times": {"this_property": ["HSE06 single point (32 atoms, 4 k-points): 23 s on 16 vCPUs (AMD EPYC).", "HSE06 DFPT permittivity and Born charges with their ground state (32 atoms, 4 k-points): 18 min on 32 vCPUs (AMD EPYC).", "r²SCAN DFPT permittivity and Born charges with their ground state (32 atoms, 4 k-points): 2.0 min on 16 vCPUs (AMD EPYC).", "r²SCAN DFPT permittivity and Born charges with their ground state (32 atoms, 3×3×3 k-mesh, further k-points of its own for the field's response): 43 s on 16 vCPUs (AMD EPYC).", "Together these used 10 vCPU-hours."]}}